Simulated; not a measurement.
{"material": "amorphous As₁₀Ge₈Se₈₂", "family": "selector and phase-change alloys", "design": {"base": "Se", "second": "Ge", "second_percent": 8, "third": "As", "third_percent": 10, "fourth": null, "fourth_percent": 0}, "nominal_atomic_percent": {"As": 10.0, "Ge": 8.0, "Se": 82.0}, "method": "One cell of this glass, which learned potentials quenched from the melt and DFT then relaxed. One cell's values scatter about the glass's. The melts were cooled under a load, which was chosen to bring six trial glasses near their measured densities. So fast a quench leaves more disorder than a real glass has, and the composition may really crystallise or unmix. VASP then calculated the cells in r²SCAN+rVV10 at one k-point, without spin. A cell counts as relaxed if no force is over 0.15 eV/Å. A learned potential proposes how the ions follow a strain or a field, and directions in which it slides are pinned. That can leave one cell's modulus a fifth too high. The moduli are Voigt's averages, an upper bound. Neighbours are counted within 0.4 Å of the sum of their covalent radii but not across four-membered rings, and their means are over the atoms. The mean bond length averages each kind of bond's median. The formation energy is from the elements' crystals and molecules, whose runs had their own cutoff and k-meshes, with no correction. The electrons' responses are plain r²SCAN's. The spectrum is of independent electrons on a finer mesh, with the empty bands raised by HSE06's shift. Tauc's line is fitted where α is 100,000 to 400,000 per cm. The index is at 1550 nm, from that spectrum alone. The index leaves out the defects' absorption, below the Tauc gap or under 0.25 eV in r²SCAN. A nearly gapless cell's index can be a fifth from the others'.", "check_against_measurements": {"summary": "Against measurements on chalcogenide films and glasses, this method's mean error, and its root-mean-square error in a change, were: density 3% low and 4% (32 cases, and 1 with no value); Young's modulus 14% low and 20% (32 cases); index 7% high and 11% (18 cases); dielectric constant κ 4% high and 24% (8 cases, and 2 with no value); Tauc gap 22% low and 29% (27 cases). Over amorphous materials of all sorts, they were 1% high and 2% for 50 bond lengths, and 1% high and 13% for 53 coordination numbers. Between like materials the Tauc gap did no better than predicting no change. There were too few cases to judge dielectric constant κ. No formation energy or thermal conductivity was compared.", "properties": {"density": {"bar": "met", "least_change_taken_as_resolved": "10%"}, "Young's modulus": {"bar": "missed, with an error in a change of 20%, against a bar of 13% and 44% for predicting no change", "least_change_taken_as_resolved": "22%"}, "refractive index": {"bar": "missed, with an error in a change of 11%, against a bar of 3.5% and 22% for predicting no change", "least_change_taken_as_resolved": "13%"}, "mean bond length": {"bar": "missed, with an error in a change of 2.7% among films, against a bar of 2% and 22% for predicting no change", "least_change_taken_as_resolved": "4%"}, "mean coordination number": {"bar": "missed, with an error in a change of 13% (15% among films), against a bar of 10% and 69% for predicting no change", "least_change_taken_as_resolved": "17%"}}, "failed": {"Tauc gap, between like materials": "an error in a change of 29%, against a bar of 9% and 24% for predicting no change"}}, "atoms_in_the_cell": {"As": 10, "Ge": 8, "Se": 82}, "density_g_per_cm3": 4.204, "youngs_modulus_gpa": 13.715, "mean_coordination": 2.26, "mean_bond_length_angstrom": 2.383, "formation_energy_ev_per_atom": -0.007, "static_dielectric_constant": 8.641, "refractive_index": 2.645, "tauc_gap_ev": 1.477, "bulk_modulus_gpa": 11.567, "shear_modulus_gpa": 5.265, "electronic_dielectric_constant": 6.871, "hse06_gap_between_levels_at_gamma_ev": 1.687, "failures": [], "structure_from_the_learned_potential": {"cubic_cell_side_angstrom": 14.537, "positions_angstrom": {"As": [[8.908, 0.834, 3.885], [6.682, 3.042, 2.512], [0.265, 0.619, 0.206], [11.403, 4.324, 4.786], [2.787, 0.359, 8.071], [5.504, 13.208, 8.405], [14.256, 8.565, 13.121], [8.999, 12.48, 5.267], [8.556, 12.489, 14.01], [3.492, 10.099, 0.843]], "Ge": [[9.685, 9.322, 6.438], [3.115, 8.242, 8.228], [13.254, 10.678, 6.635], [7.189, 5.222, 14.395], [9.741, 6.175, 2.238], [13.78, 13.583, 8.916], [11.115, 13.948, 1.512], [2.333, 6.559, 1.107]], "Se": [[7.421, 6.516, 1.842], [11.306, 0.863, 3.39], [5.642, 10.796, 8.314], [12.565, 2.459, 7.734], [7.57, 2.355, 11.55], [8.421, 7.86, 7.837], [4.927, 5.173, 13.674], [12.929, 2.035, 14.153], [11.268, 0.404, 13.863], [6.592, 6.014, 10.935], [8.526, 13.77, 9.865], [0.285, 5.562, 0.303], [11.135, 7.928, 1.46], [1.416, 14.218, 3.575], [4.045, 4.934, 1.33], [8.253, 10.096, 11.653], [9.111, 12.714, 1.794], [10.458, 12.922, 10.934], [1.09, 2.686, 5.656], [2.949, 13.792, 1.841], [12.667, 12.509, 5.255], [3.337, 7.887, 10.606], [6.252, 12.793, 0.072], [1.9, 7.46, 3.253], [2.324, 2.413, 10.668], [4.924, 6.811, 7.496], [10.758, 4.153, 1.489], [12.153, 5.744, 10.14], [10.216, 10.629, 10.492], [9.415, 5.728, 7.575], [9.992, 6.291, 4.582], [0.775, 13.814, 7.147], [8.842, 0.162, 6.189], [6.601, 9.89, 4.672], [4.207, 1.144, 1.389], [2.847, 8.229, 14.024], [1.473, 10.801, 2.009], [8.306, 6.223, 12.554], [0.096, 1.337, 2.506], [12.187, 11.163, 3.347], [0.897, 7.826, 7.432], [3.138, 11.657, 13.575], [0.363, 7.039, 11.38], [8.342, 3.115, 4.267], [7.108, 0.02, 11.513], [13.499, 3.689, 9.689], [3.457, 10.469, 7.453], [13.714, 12.101, 12.267], [0.83, 9.719, 5.992], [7.954, 3.032, 0.396], [0.272, 13.79, 11.114], [1.952, 2.27, 14.187], [6.634, 12.28, 4.742], [12.935, 12.392, 1.539], [5.686, 8.207, 10.628], [11.426, 6.842, 13.901], [7.551, 2.851, 9.285], [11.844, 0.501, 8.777], [0.266, 8.81, 2.254], [3.188, 1.191, 12.481], [13.02, 5.31, 6.333], [0.481, 10.2, 11.563], [9.977, 5.077, 9.764], [5.31, 11.597, 12.768], [13.043, 11.302, 8.891], [12.722, 4.598, 2.802], [0.392, 4.91, 5.083], [8.802, 9.387, 4.164], [2.8, 3.059, 4.099], [3.572, 13.45, 9.823], [1.035, 5.101, 12.686], [4.229, 13.83, 6.439], [11.966, 8.74, 6.162], [4.658, 3.917, 5.219], [11.875, 8.662, 12.527], [0.886, 4.626, 8.965], [5.374, 2.399, 8.5], [6.272, 0.669, 2.561], [3.998, 3.819, 9.755], [4.718, 6.3, 5.227], [8.784, 10.088, 13.933], [9.223, 11.434, 7.407]]}}, "structure_relaxed_by_dft": {"cubic_cell_side_angstrom": 14.555, "positions_angstrom": {"As": [[8.884, 0.822, 3.81], [6.619, 3.02, 2.438], [0.148, 0.672, 0.248], [11.352, 4.313, 4.845], [3.038, 0.641, 7.911], [5.785, 13.317, 8.103], [13.886, 8.493, 13.122], [9.03, 12.493, 5.258], [8.498, 12.84, 13.844], [3.357, 10.023, 0.852]], "Ge": [[9.834, 9.337, 6.423], [3.204, 8.4, 8.174], [13.426, 10.764, 6.499], [7.086, 5.369, 14.435], [9.663, 6.163, 2.284], [14.126, 13.582, 8.944], [11.071, 13.945, 1.414], [2.147, 6.529, 1.166]], "Se": [[7.32, 6.501, 1.965], [11.272, 0.847, 3.292], [5.729, 10.901, 8.251], [12.752, 2.461, 7.796], [6.689, 0.925, 12.198], [8.626, 7.916, 7.93], [4.82, 5.265, 13.719], [12.829, 2.076, 14.195], [11.177, 0.446, 13.801], [6.56, 6.052, 10.934], [9.143, 14.002, 9.856], [0.122, 5.534, 0.306], [10.999, 7.889, 1.348], [1.418, 14.219, 3.517], [3.926, 4.954, 1.356], [8.512, 10.103, 11.331], [9.099, 12.649, 1.648], [10.825, 12.867, 11.053], [1.035, 2.626, 5.769], [2.882, 13.828, 1.729], [12.775, 12.625, 5.175], [3.403, 8.145, 10.572], [6.144, 13.077, 14.379], [1.606, 7.424, 3.304], [2.293, 2.233, 10.734], [5.053, 7.013, 7.401], [10.659, 4.115, 1.54], [12.079, 5.676, 10.269], [10.606, 10.628, 10.35], [9.389, 5.688, 7.614], [9.965, 6.306, 4.629], [1.057, 13.899, 7.158], [8.867, 0.183, 6.122], [6.671, 9.863, 4.832], [4.189, 1.161, 1.366], [2.556, 8.209, 14.081], [1.36, 10.796, 2.09], [8.243, 6.32, 12.584], [0.015, 1.345, 2.576], [12.078, 11.328, 3.311], [1.002, 7.918, 7.357], [3.079, 11.565, 13.572], [0.237, 7.055, 11.413], [8.273, 3.1, 4.187], [7.191, 13.432, 11.009], [13.688, 3.781, 9.688], [3.513, 10.634, 7.393], [13.847, 12.213, 12.353], [0.962, 9.763, 5.842], [7.867, 3.154, 0.327], [0.69, 13.592, 11.101], [1.795, 2.396, 14.34], [6.663, 12.233, 4.685], [12.938, 12.441, 1.452], [5.765, 8.274, 10.521], [11.254, 6.616, 13.902], [7.324, 2.583, 10.699], [12.206, 0.538, 9.009], [0.07, 8.863, 2.25], [3.186, 1.378, 12.743], [13.015, 5.336, 6.323], [0.276, 10.121, 11.641], [9.951, 4.948, 9.774], [5.261, 11.459, 12.823], [13.365, 11.308, 8.791], [12.647, 4.526, 2.838], [0.363, 4.849, 5.099], [8.848, 9.329, 4.202], [2.849, 2.927, 4.294], [4.014, 13.868, 9.647], [0.943, 5.109, 12.716], [4.413, 14.105, 6.238], [12.132, 8.81, 6.066], [4.637, 3.885, 5.452], [11.533, 8.402, 12.394], [0.939, 4.86, 8.911], [5.637, 2.857, 9.045], [6.334, 0.61, 2.383], [3.864, 3.906, 10.115], [4.615, 6.256, 5.224], [8.828, 10.447, 13.62], [9.326, 11.448, 7.403]]}}, "run_times": ["melt and quench on a learned NEP in LAMMPS, and an anneal on PET-MAD-S 1.6, 6 runs (100 atoms): 1,011 to 1,054 s each on 4 vCPUs (AMD EPYC).", "r²SCAN+rVV10 relaxation in VASP, 6 runs (100 atoms): 544 to 1,049 s each on 16 vCPUs (AMD EPYC).", "r²SCAN response to a field in VASP, with no result: 225 s on 16 vCPUs (AMD EPYC).", "r²SCAN+rVV10 elastic constants in VASP, 6 runs (100 atoms): 768 to 1,596 s each on 16 vCPUs (AMD EPYC, Intel Xeon).", "HSE06 levels in VASP, 4 runs (100 atoms): 187 to 383 s each on 16 vCPUs (AMD EPYC).", "r²SCAN optical spectrum in VASP, 4 runs (100 atoms): 551 to 1,014 s each on 16 vCPUs (AMD EPYC).", "r²SCAN response to a field in VASP, 3 runs (100 atoms): 1,907 to 2,185 s each on 16 vCPUs (AMD EPYC, Intel Xeon).", "r²SCAN+rVV10 force constants in VASP, 3 runs (100 atoms): 606 to 774 s each on 16 vCPUs (AMD EPYC)."]}